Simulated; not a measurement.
{"formula": "Pr2Cu2O2TeSe", "space_group": "P4mm", "property": "effective masses", "method": {"name": "r²SCAN without spin–orbit coupling or phonons, as the bare bands' conductivity masses, averaged over each edge's carriers at 300 K", "program": "Our DFT code and BoltzTraP2 26.3.1", "known_error": "We have no test with 4f electrons in the core, and in our tests against HSE06 with spin–orbit coupling, r²SCAN's mean masses were 8% off for the electrons of 12 semiconductors and 13% off for the holes of nine, which were mostly too light."}, "notes": ["A carrier's mass is the harmonic mean over directions.", "The distance to the next band is the least at one k-point, among the states within 0.1 eV of the edge.", "Spin–orbit coupling on its heavy atoms can change the masses markedly.", "Real 4f levels, which are left out, can lie within the gap, and then take the place of a band edge.", "The remaining notes are on the crystal's structure and ground state.", "Pr is calculated as trivalent, with its 4f electrons held in the core, so their moment and levels are left out. Its PAW file is pslibrary's, regenerated with an added f projector that was set by agreement with VASP.", "Pr's filled 4f level can really lie above the anions' bands, and narrow the gap greatly.", "r²SCAN puts Cu's and Ag's filled d levels too high, so such a compound's gap is typically 0.6 to 1.1 eV too narrow, and can close.", "With spin–orbit coupling a gap in r²SCAN is usually too narrow, so it needn't be nearer the real one than the gap without.", "The ground state's values with spin–orbit coupling are our DFT code's without it, plus the changes that VASP finds in r²SCAN, since our DFT code can't add it with our PAW files that hold 4f electrons in the core."], "caution": "The crystal's structure or ground state is in some doubt; see the notes after the results.", "structure": {"cell": {"a": 4.086, "c": 9.114}, "sites": [["Pr", "1a", 0, 0, 0], ["Pr", "1b", 0.5, 0.5, 0.263], ["Cu", "2c", 0.5, 0, 0.6596], ["O", "2c", 0.5, 0, 0.1323], ["Te", "1a", 0, 0, 0.473], ["Se", "1b", 0.5, 0.5, 0.8184]], "relaxed_in": "r²SCAN", "starting_structure": "a calculated one from the Open Quantum Materials Database"}, "values": {"electron_mass_mₑ": 0.42, "electron_masses_by_direction_mₑ": {"in the ab plane": 0.36, "along c": 0.62}, "electron_density_of_states_mass_mₑ": 0.4, "effective_density_of_conduction_states_at_300_K_per_cm3": 6.4e+18, "conduction_bottom_at": "Γ", "distance_to_the_next_conduction_band_eV": 0.37, "hole_mass_mₑ": 0.7, "hole_masses_by_direction_mₑ": {"in the ab plane": 0.5, "along c": 3.5}, "hole_density_of_states_mass_mₑ": 2.2, "effective_density_of_valence_states_at_300_K_per_cm3": 8.4e+19, "valence_top_at": "Γ", "distance_to_the_next_valence_band_eV": 0.0}, "ground_state": {"method": "r²SCAN", "program": "our DFT code", "energy_above_hull_meV_per_atom": 29, "magnetic_order_without_4f_moments": "none"}, "notes_on_the_results": {"notes": ["Two bands meet at the valence top, to within 5 meV.", "The remaining notes are on the crystal's structure and ground state.", "The ground state's band edges weren't searched for again with spin–orbit coupling, so its gap with that may be too wide."]}, "run_times": {"this_property": ["Our DFT code, r²SCAN single point with band energies, 2 runs (8 atoms, 64 k-points): 11 s (bands at 50 k-points) and 14 s (bands at 1 k-point) on 4 vCPUs (Intel Xeon).", "Our DFT code, r²SCAN single point with band energies, 5 runs (8 atoms, 64 k-points): from 11 s (bands at 247 k-points) to 22 s (bands at 198 k-points) on 16 vCPUs (Intel Xeon), summing to 74 s.", "BoltzTraP2, band interpolation and Boltzmann transport (8 atoms, 4 bands, 715 irreducible k-points): 24 s on 4 vCPUs (AMD EPYC).", "Together these used 23 vCPU-minutes."]}}